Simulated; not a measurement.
{"formula": "Na2SeS", "space_group": "P-6m2", "property": "refractive index and optical absorption", "method": {"name": "r²SCAN by independent particles, moved to HSE06's gap, without excitons, local fields, phonons or spin–orbit coupling", "program": "dft", "known_error": "In our tests on 54 crystals with direct gaps over 1.2 eV, it missed the refractive index measured below the gap by 3% on average, while Abbe numbers were about a quarter too high, and absorption near the edge was often only half the measured."}, "notes": ["Local fields, which are strong in a molecule or a molecular ion, would lower the index most along its bonds, and can halve the birefringence.", "The onsets share the error of HSE06's gap. In our tests on 150 semiconductors to which it gave 1 to 4 eV, HSE06 missed the measured gap by 0.3 eV on average, and was up to about 1 eV too narrow in ionic ones.", "The remaining notes are on the crystal's structure and ground state.", "The gap in r²SCAN is typically 20 to 30% too narrow, by our tests."], "caution": "Some of these results are doubtful; see the notes after them.", "structure": {"cell": {"a": 4.559, "c": 10.501}, "sites": [["Na", "1a", 0, 0, 0], ["Na", "1d", "1/3", "2/3", 0.5], ["Na", "2i", "2/3", "1/3", 0.2418], ["Se", "2g", 0, 0, 0.3837], ["S", "2h", "1/3", "2/3", 0.1028]], "relaxed_in": "r²SCAN", "starting_structure": "a calculated one from the Open Quantum Materials Database"}, "values": {"refractive_index_at_long_wavelengths": 2.07, "electronic_permittivity": 4.3, "refractive_index_at_589_nm": 2.22, "refractive_index_at_589_nm_by_polarisation": {"across c": 1.97, "along c": 2.67}, "birefringence_at_long_wavelengths": 0.502, "birefringence_at_589_nm": 0.703, "abbe_number": null, "onset_of_direct_absorption_at_1_per_μm_eV": 1.79, "onset_above_band_gap_eV": 0.02, "onset_of_direct_absorption_at_10_per_μm_eV": 3.2, "direct_absorption_at_589_nm_per_μm": 2.9, "efficiency_of_an_ideal_solar_cell_0.5_μm_thick_by_direct_absorption_percent": 25.8}, "ground_state": {"method": "r²SCAN", "program": "dft", "energy_above_hull_meV_per_atom": 6, "magnetic_order": "none"}, "notes_on_the_results": {"notes": ["Every transition is moved up by 0.64 eV, which makes the least direct gap 1.77 eV, as in HSE06. That is also its band gap.", "The transition across r²SCAN's least direct gap, at Γ, is weak: its Kane energy 2|p|²/m is 0.92 eV, as a mean over polarisations (1.4 across c and 0.00 along c). That is summed over the 2 transitions within about 0.03 eV of the lowest. The first transition at that point whose mean Kane energy is 1 eV or more lies 2.54 eV higher.", "Some polarisation reaches 1 per μm at 1.77 eV, and at 2.26 eV all of them do, a spread of 0.49 eV. By axis, it is first reached at 1.77 eV across c and 2.26 eV along c.", "Up to 9 eV, the mean ε₂, smoothed by 0.1 eV, has peaks of 4.2 at 3.7 eV, 2.4 at 4.5 eV, 5.5 at 6.3 eV and 8.9 at 7.6 eV.", "Light of 589 nm lies above the direct gap, so the index there is the real part of a complex one, which we haven't tested and which can change fast with the wavelength. The mean index rises by 0.0026 from 656 to 486 nm, for an Abbe number of 474.0, which doesn't count, since the crystal absorbs at or near those wavelengths.", "Sunlight (AM1.5G) offers 20.6 mA/cm² above the band gap of 1.77 eV, of which a film 500 nm thick on a mirror, with no reflection at its front, absorbs 19.1. With only the radiative loss of a perfect absorber with that gap, a film's efficiency would be 25.8%.", "Spin–orbit coupling, which is left out, narrows the least direct gap by 0.12 eV, and may move the onsets by as much."]}, "run_times": {"this_property": ["HSE06 single point with band energies (8 atoms, 108 k-points, bands at 2 k-points): 23 s on 16 vCPUs (AMD EPYC).", "r²SCAN single point with independent-particle optics (8 atoms, 108 k-points, 76 bands, k·p interpolation between the k-points): 64 s on 4 vCPUs (Intel Xeon).", "r²SCAN single point with independent-particle optics (8 atoms, 108 k-points, 1 k-point for the optics, 13 empty bands): 12 s on 4 vCPUs (Intel Xeon).", "Together these used 11 vCPU-minutes."]}}